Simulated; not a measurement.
{"formula": "SrNi2Ga3", "space_group": "Cmcm", "property": "electric field gradients and quadrupole couplings", "method": {"name": "r²SCAN", "program": "our DFT code", "known_error": "In our tests on 74 crystals, 83 quadrupole couplings of various elements lay typically 10% from the measured ones, and within 25% four times in five, though small ones can be far off."}, "notes": ["The gradients are for atoms at rest. Vzz is the tensor's principal value of largest size. A coupling is the size of eQVzz/h, for the isotope's tabulated quadrupole moment Q (Stone, IAEA, INDC(NDS)-0833, 2021). A site's number counts its element's sites in the structure's order.", "The gradient at Ni is less sure than the known error says. In our repeats of gradients over 0.3 × 10²¹ V/m² that passed our other checks, our DFT code's and VASP's sizes differed by over a quarter at 17 of 48 sites of Ni and 12 of 44 of Ir, against 4% of all others."], "caution": "Some of these results are doubtful; see the notes after them.", "values": {"sites": {"Sr": {"Vzz_1e21_V_per_m2": -4.99, "asymmetry": 0.25, "isotope": "87Sr", "quadrupole_coupling_size_MHz": 36.8, "highest_NQR_line_MHz": 6.1}, "Ni": {"Vzz_1e21_V_per_m2": 1.8, "asymmetry": 0.45, "isotope": "61Ni", "quadrupole_coupling_size_MHz": 7.06, "highest_NQR_line_MHz": 3.65}, "Ga1": {"Vzz_1e21_V_per_m2": -6.16, "asymmetry": 0.73, "Vzz_axis": "along a", "isotope": "69Ga", "quadrupole_coupling_size_MHz": 25.5, "highest_NQR_line_MHz": 13.8}, "Ga2": {"Vzz_1e21_V_per_m2": -8.3, "asymmetry": 0.55, "Vzz_axis": "at 35° to its shortest bond (to Ni)", "isotope": "69Ga", "quadrupole_coupling_size_MHz": 34.3, "highest_NQR_line_MHz": 18.0}}}, "structure": {"cell": {"a": 10.207, "b": 7.769, "c": 5.123}, "sites": [["Sr", "4c", 0, 0.1577, 0.25], ["Ni", "8e", 0.2997, 0, 0], ["Ga", "4c", 0, 0.5667, 0.25], ["Ga", "8g", 0.1967, 0.778, 0.25]], "relaxed_in": "r²SCAN", "starting_structure": "a calculated one from the Open Quantum Materials Database"}, "ground_state": {"method": "r²SCAN", "program": "our DFT code", "energy_above_hull_meV_per_atom": 0, "magnetic_order": "none"}, "notes_on_the_results": {"notes": ["By Löwdin's projections, Ga1's p orbital along the axis of Vzz holds 0.85 electrons, and the two across it 0.76 each on average; Ga2's p orbital along the axis of Vzz holds 0.89 electrons, and the two across it 0.74 each on average. These counts move charge from anions to cations, so they compare only between sites with like neighbours, and to about 0.03 electron. In our tests an imbalance of under 0.2 electron followed the gradient poorly.", "At Sr and Ni, a coarser mesh of k-points may change the gradient by up to a quarter, or by 0.04 × 10²¹ V/m² where it is small."]}, "run_times": {"this_property": ["Our DFT code, r²SCAN single point with electric field gradients, 2 runs (12 atoms): 12 s (480 k-points) and 16 s (896 k-points) on 16 vCPUs (AMD EPYC).", "Our DFT code, r²SCAN single point (12 atoms, 480 k-points): 17 s on 16 vCPUs (AMD EPYC).", "Together these used 12 vCPU-minutes."]}}